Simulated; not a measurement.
{"formula": "Tl2InPaS4", "space_group": "P2/m", "property": "electric field gradients and quadrupole couplings", "method": {"name": "r²SCAN+rVV10", "program": "dft", "known_error": "In our tests on 74 crystals, 83 quadrupole couplings of various elements lay typically 10% from the measured ones, and within 25% four times in five, though small ones can be far off."}, "notes": ["The gradients are for atoms at rest. Vzz is the tensor's principal value of largest size. A coupling is the size of eQVzz/h, for the isotope's tabulated quadrupole moment Q (Stone, IAEA, INDC(NDS)-0833, 2021). A site's number counts its element's sites in the structure's order.", "Spin–orbit coupling is left out, which can move the gradients at and beside Tl, In and Pa. In our tests it moved some heavy elements' by next to nothing, and Bi's in Bi₂Se₃ by over half.", "We haven't compared a gradient at Tl1 and Tl2 with measurement, so the known error doesn't cover it.", "The remaining notes are on the crystal's structure and ground state.", "Few compounds of Pa have been made, so a missing competing phase is likelier than usual."], "caution": "Some of these results are doubtful; see the notes after them.", "values": {"sites": {"Tl1": {"Vzz_1e21_V_per_m2": -5.12, "asymmetry": 0.08}, "Tl2": {"Vzz_1e21_V_per_m2": -8.05, "asymmetry": 0.61}, "In": {"Vzz_1e21_V_per_m2": 2.32, "asymmetry": 0.95, "Vzz_axis": "at 77° to its shortest bond (to S)", "isotope": "115In", "quadrupole_coupling_size_MHz": 43.4, "highest_NQR_line_MHz": 6.67}, "Pa": {"Vzz_1e21_V_per_m2": null}, "S1": {"Vzz_1e21_V_per_m2": -3.06, "asymmetry": 0.58, "isotope": "33S", "quadrupole_coupling_size_MHz": 5.14, "highest_NQR_line_MHz": 2.71}, "S2": {"Vzz_1e21_V_per_m2": -0.98, "asymmetry": 0.95, "isotope": "33S", "quadrupole_coupling_size_MHz": 1.64, "highest_NQR_line_MHz": 0.936}}}, "structure": {"cell": {"a": 7.512, "b": 4.089, "c": 7.522, "beta": 107.66}, "sites": [["Tl", "1a", 0, 0, 0], ["Tl", "1e", 0.5, 0.5, 0], ["In", "1f", 0, 0.5, 0.5], ["Pa", "1g", 0.5, 0, 0.5], ["S", "2m", 0.28, 0, 0.7016], ["S", "2n", 0.2915, 0.5, 0.3]], "relaxed_in": "r²SCAN+rVV10", "starting_structure": "a calculated one from the Alexandria database"}, "ground_state": {"method": "r²SCAN+rVV10", "program": "dft", "energy_above_hull_meV_per_atom": 81, "magnetic_order": "none", "kind_of_order_is_decided_in_this_method": false}, "notes_on_the_results": {"notes": ["In 10²¹ V/m², Vzz comes out as +29.9 (asymmetry 0.98) at Pa. That isn't given as a value, since the f shell may be partly filled, and this calculation can't be relied on for which of its orbitals are filled.", "By Löwdin's projections, In's p orbital along the axis of Vzz holds 0.35 electrons, and the two across it 0.37 each on average. These counts move charge from anions to cations, so they compare only between sites with like neighbours, and to about 0.03 electron. In our tests an imbalance of under 0.2 electron followed the gradient poorly.", "Where the asymmetry is near 1, Vzz's sign and axis say little.", "The remaining notes are on the crystal's structure and ground state.", "A rougher run with a net moment of 1 μB held in the primitive cell lay 12.9 meV per atom lower, so a state with moments probably lies lower.", "In r²SCAN+rVV10, a gap as narrow as this crystal's is often half the real one, or less.", "Spin–orbit coupling takes the ground state's density of states at the Fermi level from 0.00 to 0.23 per eV per atom."]}, "run_times": {"this_property": ["r²SCAN+rVV10 single point with electric field gradients (8 atoms, 480 k-points): 41 s on 16 vCPUs (Intel Xeon).", "r²SCAN+rVV10 single point (8 atoms, 480 k-points): 32 s on 16 vCPUs (Intel Xeon).", "Together these used 19 vCPU-minutes."]}}